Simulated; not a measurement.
{"film": "amorphous In–Ga–Zn oxide (In:Ga:Zn = 4:1:1)", "defect": "one added H", "method": "Plane-wave PAW DFT in VASP 6.6.1, with the potentials In_d, Ga_d_GW, Zn, O and H, at 450 eV, in a periodic amorphous cell of about 72 metal atoms, made self-consistent at the one k-point (¼, ¼, ¼). Each run begins with a rough one in PBEsol, which in a charged cell gives a BRMIX warning, as it starts from neutral atoms. Every run is a single point at a structure that r²SCAN relaxed in our DFT code, in a cell that a learned potential had quenched. A defect's structure is a minimum from a search about one site. It needn't be the lowest there, nor its charge the stable one. The cell has one defect for about 100 O, and a uniform background cancels any charge. Its O are matched to the perfect film's by the least movement, which also names any vacant site, and a distance from the defect is from the nearest of that site and its H. r²SCAN and LAK are meta-GGAs, and HSE06 is a screened hybrid. A quadrupole coupling, as NMR sees it, is C_Q = eQV_zz/h, where V_zz is the largest principal value in size of the electric field gradient at the nucleus, with the atoms at rest and no spin. η is that tensor's asymmetry, from 0 to 1, and near 1 the sign of C_Q means little. Q is 2.85783 for ²H, −25.58 for ¹⁷O, 772 for ¹¹⁵In, 107 for ⁷¹Ga and 122 for ⁶⁷Zn, in mb (Pyykkö, Mol. Phys. 116, 1328, 2018), the last good to 8%. The cores are frozen, so their polarisation is left out. The atoms described are any H, any hydroxyl's O, the nearest metal to any H on metal and, where electrons are trapped, the nearby metal or pair of metals whose spheres gain most s electrons in r²SCAN. Beside an H, those must also match the metals that hold the electrons in our DFT code. If that leaves no O or no metal, the most changed one is added, which is that within 4 Å whose 1s level the defect moves most, up or down. In, Ga and Zn count as bonded to O within 2.65, 2.35 and 2.5 Å, and to H within 2.45, 2.2 and 2.25, and H to O within 1.3.", "film's_making": "The film is modelled by 7 cubic, periodic and stoichiometric cells of 174 atoms, with no surface and no hydrogen of their own. A learned potential cooled each from a melt, at 10 K/ps from 1,900 to 700 K, at no pressure. 1 more of this film's cells was dropped for beginning to crystallise. r²SCAN relaxed the cells to zero pressure, though a cube keeps a shear stress of about 1 GPa, and aged them: it put a vacancy (neutral, and +2) or a proton at each O, or a hydride beside each metal atom, relaxed, undid that and relaxed again, and kept any form that was over 0.04 eV lower with no O–O or metal–metal bond. A wider search can still find lower ones. A sputtered or ALD film isn't made so, and its structure may differ.", "known_errors": "Against PySCF's r²SCAN with all electrons in 11 small molecules, the gradients at In, Ga and Zn were on average 10 to 12% too small with the usual potentials, and 2 to 4% with semicore ones, which free the next s and p shells. With either they were about 4% too small at O, and 3% too large at H. In four cells of amorphous InGaZnO₄, semicore potentials raised In's by 10%, Ga's by 9% and Zn's by 4%. No value here is corrected for that. In five defects' cells with the usual potentials, a cutoff of 600 eV or four k-points moved an element's in r²SCAN by under 1% on average. No larger cell was tried, and no second code has repeated a film.", "lab_check": "Against seven measured couplings of Zn, Ga and O in crystalline oxides and hydroxides, r²SCAN's median miss was 20%, which misses our bar of 15%, LAK's 20% and HSE06's 18%. r²SCAN's were 20 to 26% too small at three Ga, 43% at the one Zn, and up to 17% too large at three O. With semicore potentials, which we tried afterwards, its median miss was 18%. We found none at In or H, or in a film.", "series": "Quadrupole couplings: added H atoms in amorphous In–Ga–Zn oxide (In:Ga:Zn = 4:1:1)", "cell": {"name": "cell 3, site 165", "atoms_with_no_defect": "In48 Ga12 Zn12 O102", "side_Å": 13.18, "film's_density_g/cm³": 6.37}, "charge": "−1", "hydrogen_is": "a hydroxyl", "atoms_within_4_Å_of_the_defect_or_described_below,_by_their_numbers_in_this_cell,_xyz_in_Å": "H 174: 0.00 0.00 0.00; O 165: 0.11 0.89 0.39; O 143: -0.63 -1.76 -0.07; Ga 53: 1.03 1.89 -0.94; In 21: -1.32 -0.95 1.83; O 100: 1.30 0.56 -2.11; In 2: -1.79 -0.96 -1.56; O 156: -2.55 0.05 0.28; Zn 65: -1.68 1.88 0.85; In 12: 1.28 -2.40 0.30; O 144: 0.68 -1.57 2.30; O 130: 2.84 -0.93 0.34; In 15: 2.26 -0.07 2.27; O 88: -1.40 0.88 2.85; O 152: 1.60 -2.51 -1.77; O 131: -0.08 3.35 -0.99; O 82: 2.38 2.69 0.02; In 42: 2.94 -0.78 -2.00; O 168: -2.11 0.46 -2.95; In 38: 0.48 1.89 3.20; O 107: -0.60 3.32 1.85", "about_this_form": ["Its H is bonded as at charge +1, and metals nearby trap the two further electrons. Except in Ga-rich films with no In, such forms nearly always lie over their site's form at +1 in HSE06, even with the Fermi level at the conduction edge."], "nuclei": [{"nucleus": "²H of atom 174", "is": "a hydroxyl's H", "neighbours_(and_how_many_O_each_metal_has)": "nearest O at 0.977 and 1.87 Å; its O has Ga at 1.90 Å (4 O), Zn at 2.10 Å (5 O)", "C_Q_MHz": {"r²SCAN": 0.251, "LAK": 0.25, "HSE06": 0.253}, "η": {"r²SCAN": 0.04, "LAK": 0.04, "HSE06": 0.04}}, {"nucleus": "¹⁷O of atom 165", "is": "a hydroxyl's O", "neighbours_(and_how_many_O_each_metal_has)": "Ga at 1.90 Å (4 O), Zn at 2.10 Å (5 O); H at 0.977 Å", "from_the_defect_Å": 0.98, "in_the_perfect_film": "Ga at 1.88 Å (4 O), In at 2.24 Å (6 O), In at 2.27 Å (6 O), In at 2.58 Å (6 O)", "moved_from_there_Å": 0.96, "in_the_perfect_film_in_r²SCAN": {"C_Q_MHz": -3.59, "η": 0.38}, "C_Q_MHz": {"r²SCAN": -5.91, "LAK": -6.2, "HSE06": -5.96}, "η": {"r²SCAN": 0.54, "LAK": 0.48, "HSE06": 0.58}}, {"nucleus": "¹¹⁵In of atom 15", "is": "a metal with a share of the trapped electrons", "neighbours": "O at 2.15, 2.18, 2.19 and 2.28 Å; nearest metal In at 2.81 Å", "from_the_defect_Å": 3.21, "in_the_perfect_film": "O at 2.13, 2.14, 2.15, 2.18, 2.20 and 2.24 Å; nearest metal Ga at 3.10 Å", "moved_from_there_Å": 0.22, "s_electrons_gained_in_r²SCAN": 0.13, "in_the_perfect_film_in_r²SCAN": {"C_Q_MHz": -66, "η": 0.97}, "C_Q_MHz": {"r²SCAN": -231, "LAK": -248, "HSE06": -252}, "η": {"r²SCAN": 0.62, "LAK": 0.57, "HSE06": 0.59}}, {"nucleus": "¹¹⁵In of atom 38", "is": "a metal with a share of the trapped electrons", "neighbours": "O at 2.12, 2.16, 2.24, 2.46 and 2.51 Å; nearest metal In at 2.81 Å", "from_the_defect_Å": 3.75, "in_the_perfect_film": "O at 2.08, 2.13, 2.15, 2.18, 2.27 and 2.27 Å; nearest metal Ga at 3.13 Å", "moved_from_there_Å": 0.38, "s_electrons_gained_in_r²SCAN": 0.12, "in_the_perfect_film_in_r²SCAN": {"C_Q_MHz": 92, "η": 0.66}, "C_Q_MHz": {"r²SCAN": -284, "LAK": -302, "HSE06": -306}, "η": {"r²SCAN": 0.18, "LAK": 0.17, "HSE06": 0.18}}], "other_atoms_within_4_Å": {"columns": "the atom (and its neighbours), its distance from the defect in Å, C_Q in MHz in the perfect film in r²SCAN, the same here in r²SCAN, LAK and HSE06, and η here in r²SCAN", "rows": ["O 143 (In3) 1.87 3.44 3.57 3.22 3.83 0.72", "Ga 53 (4 O) 2.35 -16.0 -21.4 -21.6 -22.5 0.74", "In 21 (5 O, was 6 O) 2.45 245 139 138 147 0.33", "O 100 (In2Ga) 2.55 -3.54 3.48 -3.27 3.65 0.99", "In 2 (5 O) 2.56 -387 -311 -309 -330 0.60", "O 156 (In3Zn) 2.56 2.11 -2.26 -2.17 -2.39 0.91", "Zn 65 (5 O, was 4 O) 2.66 23.4 30.5 31.3 30.7 0.20", "In 12 (5 O) 2.74 224 -202 -200 -212 0.83", "O 144 (In4) 2.87 1.72 2.26 2.11 2.37 0.45", "O 130 (In3Zn) 3.00 2.78 2.65 2.39 2.88 0.55", "O 88 (In3Zn, was In3) 3.30 4.45 -2.88 -2.68 -3.14 0.67", "O 152 (In3Zn) 3.46 2.41 2.60 2.45 2.77 0.64", "O 131 (In2Ga, was In2GaZn) 3.49 -2.93 4.30 3.98 4.53 0.35", "O 82 (In2Ga) 3.59 5.62 5.49 5.16 5.72 0.48", "In 42 (6 O) 3.64 176 164 162 173 0.86", "O 168 (In3) 3.66 5.43 5.20 4.78 5.50 0.74", "O 107 (In2Zn2) 3.85 -1.33 1.85 1.73 1.94 0.56"]}, "run_times": ["r²SCAN ground state, with core levels and field gradients, in VASP, 2 runs (174 to 175 atoms): 561 to 706 s each on 16 vCPUs (AMD EPYC, Intel Xeon).", "LAK ground state, with core levels and field gradients, in VASP (175 atoms): 978 s on 16 vCPUs (AMD EPYC).", "HSE06 ground state, with core levels and field gradients, in VASP (175 atoms): 4,046 s on 16 vCPUs (AMD EPYC)."]}